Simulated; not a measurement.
{"material": "amorphous Al₄₀Si₃₀Mg₂₃P₇ oxide", "family": "silicate glasses and oxynitrides", "design": {"base": "Al", "second": "Si", "second_percent": 30, "third": "Mg", "third_percent": 23, "fourth": "P", "fourth_percent": 7, "nitrogen": 0}, "nominal_atomic_percent": {"Al": 15.36, "Mg": 8.83, "O": 61.61, "P": 2.69, "Si": 11.52}, "method": "One cell of this glass, which learned potentials quenched from the melt and DFT then relaxed. One cell's values scatter about the glass's. Springs kept the hot anions from pairing. So fast a quench leaves more disorder than a real glass has, and the composition may really crystallise or unmix. VASP then calculated the cells in r²SCAN+rVV10 at one k-point, without spin. A cell counts as relaxed if no force is over 0.15 eV/Å. A learned potential proposes how the ions follow a strain or a field, and directions in which it slides are pinned. That can leave one cell's modulus a fifth too high. The moduli are Voigt's averages, an upper bound. Neighbours are counted within 1.32 times the cation's usual distance to its three nearest anions, and their means are over the cations. The mean bond length averages each kind of bond's median. The formation energy is from the elements' crystals and molecules, whose runs had their own cutoff and k-meshes, with no correction. The electrons' responses are plain r²SCAN's. The spectrum is of independent electrons on a finer mesh, with the empty bands raised by HSE06's shift. Tauc's line is fitted where α is 30,000 to 200,000 per cm, and no gap is given where it ends well below the cells' lowest transitions. The index is at 633 nm, from ε∞ in a finite field, with that spectrum's dispersion.", "check_against_measurements": {"summary": "Against measurements on dense films and bulk glasses of oxides and oxynitrides, this method's mean error, and its root-mean-square error in a change, were: density 1% low and 5% (45 cases); Young's modulus 18% low and 21% (29 cases); index 1% high and 3% (34 cases); dielectric constant κ 3% low and 37% (76 cases); Tauc gap 13% low and 23% (31 cases, and 1 with no value). Over amorphous materials of all sorts, they were 1% high and 2% for 50 bond lengths, and 1% high and 13% for 53 coordination numbers. No formation energy or thermal conductivity was compared.", "properties": {"density": {"bar": "met", "least_change_taken_as_resolved": "12%"}, "Young's modulus": {"bar": "missed, with an error in a change of 21% (23% among films), against a bar of 11% and 64% for predicting no change", "least_change_taken_as_resolved": "26%"}, "refractive index": {"bar": "missed, with an error in a change of 4.1% among films, against a bar of 3.5% and 19% for predicting no change", "least_change_taken_as_resolved": "7%"}, "dielectric constant κ": {"bar": "missed, with an error in a change of 37% (45% among films), against a bar of 15% and 90% for predicting no change", "least_change_taken_as_resolved": "57%"}, "Tauc gap": {"bar": "missed, with an error in a change of 23%, against a bar of 9% and 39% for predicting no change", "least_change_taken_as_resolved": "26%"}, "mean bond length": {"bar": "missed, with an error in a change of 2.7% among films, against a bar of 2% and 22% for predicting no change", "least_change_taken_as_resolved": "4%"}, "mean coordination number": {"bar": "missed, with an error in a change of 13% (15% among films), against a bar of 10% and 69% for predicting no change", "least_change_taken_as_resolved": "17%"}}}, "atoms_in_the_cell": {"Al": 15, "Mg": 8, "O": 60, "P": 3, "Si": 11}, "density_g_per_cm3": 2.927, "youngs_modulus_gpa": 123.93, "mean_coordination": 4.378, "mean_bond_length_angstrom": 1.785, "formation_energy_ev_per_atom": -3.053, "static_dielectric_constant": 6.769, "refractive_index": 1.613, "tauc_gap_ev": 6.197, "bulk_modulus_gpa": 101.142, "shear_modulus_gpa": 47.82, "electronic_dielectric_constant": 2.568, "hse06_gap_between_levels_at_gamma_ev": 5.802, "failures": [], "structure_from_the_learned_potential": {"cubic_cell_side_angstrom": 10.361, "positions_angstrom": {"Al": [[9.776, 0.924, 10.197], [8.979, 1.537, 5.635], [7.568, 5.049, 1.935], [7.017, 5.514, 7.456], [10.151, 5.772, 0.767], [0.371, 6.316, 8.397], [3.519, 7.92, 2.457], [2.181, 5.1, 2.758], [10.338, 3.579, 3.165], [2.887, 7.032, 5.203], [6.446, 9.296, 1.437], [4.741, 9.996, 9.24], [10.28, 9.079, 8.425], [0.685, 0.357, 3.668], [7.918, 7.126, 9.798]], "Mg": [[8.785, 8.077, 2.558], [5.656, 8.023, 7.091], [6.169, 1.876, 4.461], [5.439, 1.879, 0.898], [0.679, 3.408, 8.755], [2.421, 2.211, 2.591], [7.595, 6.722, 4.845], [1.739, 4.031, 5.662]], "O": [[5.877, 5.76, 6.12], [2.794, 6.569, 3.404], [2.875, 0.409, 6.11], [5.135, 8.722, 2.608], [8.371, 5.638, 6.31], [0.571, 5.194, 9.714], [4.69, 4.091, 7.593], [7.566, 8.238, 0.713], [9.339, 7.701, 4.473], [4.904, 4.895, 10.028], [2.334, 8.742, 1.487], [0.436, 1.928, 2.797], [0.32, 1.154, 5.359], [0.806, 0.153, 7.791], [2.052, 3.702, 3.756], [7.521, 4.226, 8.465], [1.594, 2.599, 7.031], [6.769, 6.922, 8.436], [9.444, 7.403, 8.961], [3.345, 4.599, 1.552], [1.076, 1.813, 10.075], [7.823, 0.459, 6.353], [8.88, 3.009, 6.547], [8.654, 1.098, 1.23], [6.938, 1.793, 8.435], [6.885, 3.028, 0.172], [0.54, 4.9, 2.098], [6.075, 9.779, 8.014], [8.572, 3.581, 2.408], [3.473, 1.956, 1.018], [0.29, 9.629, 10.235], [6.304, 8.223, 5.192], [2.542, 0.561, 3.562], [5.189, 3.336, 5.117], [8.379, 5.651, 0.455], [2.787, 3.429, 9.305], [5.084, 0.154, 4.554], [4.378, 6.821, 1.208], [3.429, 8.607, 4.386], [0.302, 4.924, 7.232], [1.145, 6.992, 5.622], [0.01, 7.41, 1.324], [5.807, 4.818, 1.926], [9.82, 8.502, 6.729], [8.283, 1.671, 4.049], [0.904, 9.253, 4.767], [1.439, 7.785, 8.365], [10.334, 9.636, 2.441], [7.781, 6.35, 3.009], [3.028, 5.934, 8.583], [4.023, 8.419, 9.119], [3.668, 7.678, 6.742], [7.29, 9.552, 3.06], [3.552, 0.887, 9.035], [8.729, 10.253, 8.828], [6.411, 1.913, 2.525], [9.142, 2.575, 9.386], [10.177, 4.315, 4.771], [5.618, 10.359, 0.353], [3.314, 5.267, 5.664]], "P": [[0.102, 8.135, 5.401], [4.618, 5.337, 1.141], [7.639, 2.931, 9.241]], "Si": [[5.982, 9.192, 3.97], [7.447, 0.308, 7.902], [3.413, 10.198, 4.706], [2.703, 1.882, 9.959], [3.819, 4.569, 8.847], [3.041, 7.539, 8.236], [9.46, 4.456, 6.198], [0.754, 8.86, 1.253], [1.437, 1.038, 6.648], [8.038, 1.97, 2.431], [4.752, 4.563, 5.998]]}}, "structure_relaxed_by_dft": {"cubic_cell_side_angstrom": 10.362, "positions_angstrom": {"Al": [[9.77, 0.917, 10.189], [8.98, 1.536, 5.631], [7.566, 5.044, 1.936], [7.04, 5.536, 7.476], [10.156, 5.764, 0.777], [0.38, 6.315, 8.407], [3.531, 7.926, 2.454], [2.188, 5.095, 2.767], [10.331, 3.576, 3.166], [2.893, 7.035, 5.197], [6.463, 9.32, 1.443], [4.742, 9.991, 9.242], [10.279, 9.073, 8.424], [0.686, 0.358, 3.674], [7.931, 7.138, 9.818]], "Mg": [[8.786, 8.072, 2.559], [5.653, 8.009, 7.092], [6.168, 1.888, 4.454], [5.438, 1.887, 0.89], [0.669, 3.405, 8.764], [2.424, 2.211, 2.592], [7.612, 6.739, 4.845], [1.742, 4.037, 5.67]], "O": [[5.863, 5.777, 6.177], [2.807, 6.569, 3.399], [2.872, 0.41, 6.116], [5.138, 8.746, 2.603], [8.365, 5.636, 6.301], [0.57, 5.187, 9.722], [4.653, 4.052, 7.584], [7.584, 8.25, 0.732], [9.345, 7.708, 4.469], [4.888, 4.902, 10.019], [2.338, 8.735, 1.477], [0.436, 1.929, 2.798], [0.325, 1.167, 5.356], [0.794, 0.153, 7.792], [2.062, 3.698, 3.768], [7.522, 4.225, 8.462], [1.588, 2.606, 7.039], [6.786, 6.939, 8.459], [9.451, 7.4, 8.968], [3.344, 4.607, 1.549], [1.066, 1.8, 10.077], [7.83, 0.45, 6.345], [8.883, 3.005, 6.546], [8.65, 1.088, 1.221], [6.941, 1.795, 8.42], [6.885, 3.023, 0.162], [0.546, 4.896, 2.108], [6.068, 9.776, 8.009], [8.569, 3.577, 2.407], [3.473, 1.948, 1.018], [0.283, 9.622, 10.233], [6.302, 8.217, 5.194], [2.54, 0.564, 3.567], [5.22, 3.374, 5.096], [8.384, 5.654, 0.463], [2.771, 3.424, 9.316], [5.084, 0.161, 4.563], [4.394, 6.823, 1.214], [3.434, 8.608, 4.384], [0.297, 4.931, 7.234], [1.149, 6.996, 5.609], [0.009, 7.404, 1.326], [5.807, 4.812, 1.905], [9.823, 8.487, 6.731], [8.286, 1.672, 4.046], [0.898, 9.266, 4.78], [1.436, 7.791, 8.366], [10.341, 9.634, 2.448], [7.772, 6.348, 3.013], [3.016, 5.928, 8.563], [4.026, 8.412, 9.124], [3.665, 7.686, 6.736], [7.296, 9.559, 3.073], [3.55, 0.88, 9.031], [8.726, 10.247, 8.824], [6.408, 1.9, 2.519], [9.138, 2.569, 9.381], [10.179, 4.316, 4.768], [5.632, 0.005, 0.344], [3.316, 5.278, 5.663]], "P": [[0.104, 8.136, 5.401], [4.617, 5.338, 1.133], [7.639, 2.929, 9.232]], "Si": [[5.982, 9.199, 3.98], [7.442, 0.303, 7.896], [3.413, 10.199, 4.711], [2.696, 1.872, 9.958], [3.802, 4.559, 8.841], [3.039, 7.54, 8.232], [9.461, 4.457, 6.198], [0.754, 8.857, 1.252], [1.432, 1.042, 6.654], [8.038, 1.962, 2.424], [4.754, 4.572, 6.008]]}}, "run_times": ["melt and quench on the learned potential PET-MAD-S 1.6 (with VASP's single points, to correct its pressure), 6 runs (97 to 102 atoms): 4,831 to 5,048 s each on 4 vCPUs (AMD EPYC).", "r²SCAN+rVV10 relaxation in VASP, 6 runs (97 to 102 atoms): 155 to 343 s each on 16 vCPUs (AMD EPYC, Intel Xeon).", "r²SCAN response to a field in VASP, 4 runs (97 to 102 atoms): 720 to 1,054 s each on 16 vCPUs (AMD EPYC).", "r²SCAN+rVV10 force constants in VASP, 4 runs (97 to 102 atoms): 371 to 606 s each on 16 vCPUs (AMD EPYC, Intel Xeon).", "r²SCAN+rVV10 elastic constants in VASP, 6 runs (97 to 102 atoms): 476 to 952 s each on 16 vCPUs (AMD EPYC, Intel Xeon).", "HSE06 levels in VASP, 4 runs (97 to 102 atoms): 89 to 146 s each on 16 vCPUs (AMD EPYC).", "r²SCAN optical spectrum in VASP, 4 runs (97 to 102 atoms): 361 to 949 s each on 16 vCPUs (AMD EPYC)."]}